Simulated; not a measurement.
{"series": "Responses to fields and strains: GaN with 8 X on cation sites, in a cell of 48 formula units, as a film at +1% strain", "what_changes": "the element X", "about": "These values are gathered from the members' own records, and the series may have further members that aren't given here. A pair of members is compared in the methods that have both. The methods disagree on it if two put it in opposite orders, each by more than any stated margin, and it's otherwise too close to tell if one is within that margin. Signs are counted likewise. A percentage is null where the mean size is within the margin. Agreement between methods doesn't show that they're right.", "quantities": [{"quantity": "the wurtzite phase's static permittivity along c", "methods_and_checks": ["DFT, for one domain at 0 K, from structures that the learned potential PET-MAD proposed. Each functional has its own relaxations. Against measurements, the static permittivity of stress-free cells in r²SCAN+rVV10 had errors of +0 to +1% (2 values) in GaN."], "members": [{"member": "Sc", "r²SCAN+rVV10": 12.07, "r²SCAN": 12.14, "PBEsol": 12.78, "LDA": 12.35}, {"member": "B", "note": "Its own record lists a doubt. The wurtzite phase's ions don't respond linearly to fields of ±1 MV/cm in r²SCAN+rVV10, so its linear values may hold only for much smaller ones. The wurtzite phase's ions don't respond linearly to strains of ±0.5% in r²SCAN+rVV10, so its linear values may hold only for much smaller ones.", "r²SCAN+rVV10": 13.85, "r²SCAN": 12.14, "PBEsol": 12.25, "LDA": 11.43}, {"member": "Y", "r²SCAN+rVV10": 12.94, "r²SCAN": 13.04, "PBEsol": 13.74, "LDA": 13.26}, {"member": "Gd", "r²SCAN+rVV10": 12.99, "r²SCAN": 13.09, "PBEsol": 13.78, "LDA": 13.3}, {"member": "La", "r²SCAN+rVV10": 14.57, "r²SCAN": 14.73, "PBEsol": 15.62, "LDA": 15.06}, {"member": "Lu", "r²SCAN+rVV10": 12.05, "r²SCAN": 12.12, "PBEsol": 12.75, "LDA": 12.28}, {"member": "In", "r²SCAN+rVV10": 11.36, "r²SCAN": 11.45, "PBEsol": 12.15, "LDA": 11.57}], "agreement": {"margin": 0.05, "all methods": {"on_each_member's_sign": {"agree": 7, "disagree": 0}, "on_each_pair's_order": {"agree": 14, "disagree": 5, "too_close_to_tell": 2}}, "r²SCAN against r²SCAN+rVV10": {"on_each_member's_sign": {"agree": 7, "disagree": 0}, "on_each_pair's_order": {"agree": 15, "disagree": 2, "too_close_to_tell": 4}, "mean_difference": -0.16, "mean_absolute_difference_as_percent_of_the_mean_size": 2.6, "mean_absolute_difference_in_changes_between_members_as_percent_of_their_mean_size": 40.3}, "PBEsol against r²SCAN+rVV10": {"on_each_member's_sign": {"agree": 7, "disagree": 0}, "on_each_pair's_order": {"agree": 15, "disagree": 4, "too_close_to_tell": 2}, "mean_difference": 0.463, "mean_absolute_difference_as_percent_of_the_mean_size": 7.2, "mean_absolute_difference_in_changes_between_members_as_percent_of_their_mean_size": 58.2}, "LDA against r²SCAN+rVV10": {"on_each_member's_sign": {"agree": 7, "disagree": 0}, "on_each_pair's_order": {"agree": 14, "disagree": 5, "too_close_to_tell": 2}, "mean_difference": -0.0829, "mean_absolute_difference_as_percent_of_the_mean_size": 4.7, "mean_absolute_difference_in_changes_between_members_as_percent_of_their_mean_size": 63.8}}}, {"quantity": "the wurtzite phase's e33, in C/m²", "methods_and_checks": ["DFT, for one domain at 0 K, from structures that the learned potential PET-MAD proposed. Each functional has its own relaxations. This quantity wasn't checked against measurements in GaN."], "members": [{"member": "Sc", "r²SCAN+rVV10": 1.44, "r²SCAN": 1.36, "PBEsol": 1.4, "LDA": 1.49}, {"member": "B", "note": "Its own record lists a doubt. The wurtzite phase's ions don't respond linearly to fields of ±1 MV/cm in r²SCAN+rVV10, so its linear values may hold only for much smaller ones. The wurtzite phase's ions don't respond linearly to strains of ±0.5% in r²SCAN+rVV10, so its linear values may hold only for much smaller ones.", "r²SCAN+rVV10": -1.12, "r²SCAN": 0.01, "PBEsol": 0.23, "LDA": 0.5}, {"member": "Y", "r²SCAN+rVV10": 1.56, "r²SCAN": 1.5, "PBEsol": 1.57, "LDA": 1.65}, {"member": "Gd", "r²SCAN+rVV10": 1.4, "r²SCAN": 1.34, "PBEsol": 1.42, "LDA": 1.5}, {"member": "La", "r²SCAN+rVV10": 1.04, "r²SCAN": 0.98, "PBEsol": 1.11, "LDA": 1.17}, {"member": "Lu", "r²SCAN+rVV10": 1.49, "r²SCAN": 1.41, "PBEsol": 1.45, "LDA": 1.52}, {"member": "In", "r²SCAN+rVV10": 1.02, "r²SCAN": 0.95, "PBEsol": 0.96, "LDA": 1.02}], "agreement": {"margin": 0.015, "all methods": {"on_each_member's_sign": {"agree": 6, "disagree": 1}, "on_each_pair's_order": {"agree": 20, "disagree": 1}}, "r²SCAN against r²SCAN+rVV10": {"on_each_member's_sign": {"agree": 6, "disagree": 0, "too_close_to_tell": 1}, "on_each_pair's_order": {"agree": 21, "disagree": 0}, "mean_difference": 0.103, "mean_absolute_difference_as_percent_of_the_mean_size": 17.0, "mean_absolute_difference_in_changes_between_members_as_percent_of_their_mean_size": 39.2}, "PBEsol against r²SCAN+rVV10": {"on_each_member's_sign": {"agree": 6, "disagree": 1}, "on_each_pair's_order": {"agree": 20, "disagree": 1}, "mean_difference": 0.187, "mean_absolute_difference_as_percent_of_the_mean_size": 17.5, "mean_absolute_difference_in_changes_between_members_as_percent_of_their_mean_size": 48.1}, "LDA against r²SCAN+rVV10": {"on_each_member's_sign": {"agree": 6, "disagree": 1}, "on_each_pair's_order": {"agree": 20, "disagree": 0, "too_close_to_tell": 1}, "mean_difference": 0.289, "mean_absolute_difference_as_percent_of_the_mean_size": 22.3, "mean_absolute_difference_in_changes_between_members_as_percent_of_their_mean_size": 54.5}}}, {"quantity": "the wurtzite phase's d33 with its plane clamped, in pm/V", "methods_and_checks": ["DFT, for one domain at 0 K, from structures that the learned potential PET-MAD proposed. Each functional has its own relaxations. This quantity wasn't checked against measurements in GaN."], "members": [{"member": "Sc", "r²SCAN+rVV10": 4.99, "r²SCAN": 4.72, "PBEsol": 5.1, "LDA": 5.14}, {"member": "B", "note": "Its own record lists a doubt. The wurtzite phase's ions don't respond linearly to fields of ±1 MV/cm in r²SCAN+rVV10, so its linear values may hold only for much smaller ones. The wurtzite phase's ions don't respond linearly to strains of ±0.5% in r²SCAN+rVV10, so its linear values may hold only for much smaller ones.", "r²SCAN+rVV10": -3.79, "r²SCAN": 0.02, "PBEsol": 0.61, "LDA": 1.21}, {"member": "Y", "r²SCAN+rVV10": 5.82, "r²SCAN": 5.61, "PBEsol": 6.24, "LDA": 6.17}, {"member": "Gd", "r²SCAN+rVV10": 5.1, "r²SCAN": 4.9, "PBEsol": 5.51, "LDA": 5.45}, {"member": "La", "r²SCAN+rVV10": 3.73, "r²SCAN": 3.55, "PBEsol": 4.27, "LDA": 4.2}, {"member": "Lu", "r²SCAN+rVV10": 5.37, "r²SCAN": 5.12, "PBEsol": 5.53, "LDA": 5.46}, {"member": "In", "r²SCAN+rVV10": 2.98, "r²SCAN": 2.82, "PBEsol": 2.95, "LDA": 2.94}], "agreement": {"margin": 0.05, "all methods": {"on_each_member's_sign": {"agree": 6, "disagree": 1}, "on_each_pair's_order": {"agree": 20, "disagree": 0, "too_close_to_tell": 1}}, "r²SCAN against r²SCAN+rVV10": {"on_each_member's_sign": {"agree": 6, "disagree": 0, "too_close_to_tell": 1}, "on_each_pair's_order": {"agree": 21, "disagree": 0}, "mean_difference": 0.363, "mean_absolute_difference_as_percent_of_the_mean_size": 16.0, "mean_absolute_difference_in_changes_between_members_as_percent_of_their_mean_size": 35.6}, "PBEsol against r²SCAN+rVV10": {"on_each_member's_sign": {"agree": 6, "disagree": 1}, "on_each_pair's_order": {"agree": 20, "disagree": 0, "too_close_to_tell": 1}, "mean_difference": 0.859, "mean_absolute_difference_as_percent_of_the_mean_size": 19.1, "mean_absolute_difference_in_changes_between_members_as_percent_of_their_mean_size": 41.2}, "LDA against r²SCAN+rVV10": {"on_each_member's_sign": {"agree": 6, "disagree": 1}, "on_each_pair's_order": {"agree": 20, "disagree": 0, "too_close_to_tell": 1}, "mean_difference": 0.91, "mean_absolute_difference_as_percent_of_the_mean_size": 20.3, "mean_absolute_difference_in_changes_between_members_as_percent_of_their_mean_size": 46.0}}}, {"quantity": "the wurtzite phase's thickness coupling kt², in %", "methods_and_checks": ["DFT, for one domain at 0 K, from structures that the learned potential PET-MAD proposed. Each functional has its own relaxations. This quantity wasn't checked against measurements in GaN."], "members": [{"member": "Sc", "r²SCAN+rVV10": 6.3, "r²SCAN": 5.6, "PBEsol": 5.9, "LDA": 6.5}, {"member": "B", "note": "Its own record lists a doubt. The wurtzite phase's ions don't respond linearly to fields of ±1 MV/cm in r²SCAN+rVV10, so its linear values may hold only for much smaller ones. The wurtzite phase's ions don't respond linearly to strains of ±0.5% in r²SCAN+rVV10, so its linear values may hold only for much smaller ones.", "r²SCAN+rVV10": 3.3, "r²SCAN": 0.0, "PBEsol": 0.1, "LDA": 0.6}, {"member": "Y", "r²SCAN+rVV10": 7.4, "r²SCAN": 6.8, "PBEsol": 7.5, "LDA": 8.0}, {"member": "Gd", "r²SCAN+rVV10": 5.9, "r²SCAN": 5.3, "PBEsol": 6.0, "LDA": 6.5}, {"member": "La", "r²SCAN+rVV10": 2.9, "r²SCAN": 2.6, "PBEsol": 3.3, "LDA": 3.5}, {"member": "Lu", "r²SCAN+rVV10": 7.0, "r²SCAN": 6.3, "PBEsol": 6.6, "LDA": 7.1}, {"member": "In", "r²SCAN+rVV10": 2.9, "r²SCAN": 2.6, "PBEsol": 2.6, "LDA": 2.8}], "agreement": {"margin": 0.15, "all methods": {"on_each_member's_sign": {"agree": 6, "disagree": 0, "too_close_to_tell": 1}, "on_each_pair's_order": {"agree": 17, "disagree": 2, "too_close_to_tell": 2}}, "r²SCAN against r²SCAN+rVV10": {"on_each_member's_sign": {"agree": 6, "disagree": 0, "too_close_to_tell": 1}, "on_each_pair's_order": {"agree": 18, "disagree": 2, "too_close_to_tell": 1}, "mean_difference": -0.929, "mean_absolute_difference_as_percent_of_the_mean_size": 18.2, "mean_absolute_difference_in_changes_between_members_as_percent_of_their_mean_size": 40.1}, "PBEsol against r²SCAN+rVV10": {"on_each_member's_sign": {"agree": 6, "disagree": 0, "too_close_to_tell": 1}, "on_each_pair's_order": {"agree": 17, "disagree": 2, "too_close_to_tell": 2}, "mean_difference": -0.529, "mean_absolute_difference_as_percent_of_the_mean_size": 13.7, "mean_absolute_difference_in_changes_between_members_as_percent_of_their_mean_size": 49.8}, "LDA against r²SCAN+rVV10": {"on_each_member's_sign": {"agree": 7, "disagree": 0}, "on_each_pair's_order": {"agree": 17, "disagree": 2, "too_close_to_tell": 2}, "mean_difference": -0.1, "mean_absolute_difference_as_percent_of_the_mean_size": 13.7, "mean_absolute_difference_in_changes_between_members_as_percent_of_their_mean_size": 47.8}}}, {"quantity": "the wurtzite phase's C33, in GPa", "methods_and_checks": ["DFT, for one domain at 0 K, from structures that the learned potential PET-MAD proposed. Each functional has its own relaxations. Against measurements, the stiffness of stress-free cells in r²SCAN+rVV10 had errors of −2 to +5% (5 values) in GaN."], "members": [{"member": "Sc", "r²SCAN+rVV10": 288.0, "r²SCAN": 288.0, "PBEsol": 274.0, "LDA": 289.0}, {"member": "B", "note": "Its own record lists a doubt. The wurtzite phase's ions don't respond linearly to fields of ±1 MV/cm in r²SCAN+rVV10, so its linear values may hold only for much smaller ones. The wurtzite phase's ions don't respond linearly to strains of ±0.5% in r²SCAN+rVV10, so its linear values may hold only for much smaller ones.", "r²SCAN+rVV10": 296.0, "r²SCAN": 371.0, "PBEsol": 371.0, "LDA": 411.0}, {"member": "Y", "r²SCAN+rVV10": 269.0, "r²SCAN": 267.0, "PBEsol": 252.0, "LDA": 268.0}, {"member": "Gd", "r²SCAN+rVV10": 275.0, "r²SCAN": 273.0, "PBEsol": 258.0, "LDA": 275.0}, {"member": "La", "r²SCAN+rVV10": 279.0, "r²SCAN": 275.0, "PBEsol": 260.0, "LDA": 278.0}, {"member": "Lu", "r²SCAN+rVV10": 277.0, "r²SCAN": 276.0, "PBEsol": 262.0, "LDA": 279.0}, {"member": "In", "r²SCAN+rVV10": 342.0, "r²SCAN": 338.0, "PBEsol": 325.0, "LDA": 348.0}], "agreement": {"margin": 1.5, "all methods": {"on_each_member's_sign": {"agree": 7, "disagree": 0}, "on_each_pair's_order": {"agree": 19, "disagree": 2}}, "r²SCAN against r²SCAN+rVV10": {"on_each_member's_sign": {"agree": 7, "disagree": 0}, "on_each_pair's_order": {"agree": 19, "disagree": 1, "too_close_to_tell": 1}, "mean_difference": 8.86, "mean_absolute_difference_as_percent_of_the_mean_size": 4.3, "mean_absolute_difference_in_changes_between_members_as_percent_of_their_mean_size": 90.4}, "PBEsol against r²SCAN+rVV10": {"on_each_member's_sign": {"agree": 7, "disagree": 0}, "on_each_pair's_order": {"agree": 19, "disagree": 2}, "mean_difference": -3.43, "mean_absolute_difference_as_percent_of_the_mean_size": 8.6, "mean_absolute_difference_in_changes_between_members_as_percent_of_their_mean_size": 106.6}, "LDA against r²SCAN+rVV10": {"on_each_member's_sign": {"agree": 7, "disagree": 0}, "on_each_pair's_order": {"agree": 19, "disagree": 1, "too_close_to_tell": 1}, "mean_difference": 17.4, "mean_absolute_difference_as_percent_of_the_mean_size": 6.2, "mean_absolute_difference_in_changes_between_members_as_percent_of_their_mean_size": 133.8}}}]}